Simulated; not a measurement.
{"formula": "Pb3EuCl8", "space_group": "R-3m", "property": "magnetic ordering temperature, exchange couplings and magnons", "method": {"name": "r²SCAN+U (U = 5.4 eV on Eu) linear response, with a classical Monte Carlo", "program": "The DFT code and UppASD 6.0.2"}, "notes": ["These values belong to the calculated collinear order, which may well not be the real one, and another order would have others.", "The spins are turned slightly, with all the electrons free to relax, and the energy is mapped on E = −Σ J e·e over pairs of unit vectors, so a positive J favours parallel spins.", "The Curie–Weiss temperature is much rougher than an ordering temperature, and can have the wrong sign where couplings compete.", "A coupling's neighbours are the number of such pairs that an atom of its first site has, on average.", "The values leave out spin–orbit coupling.", "The remaining notes are on the crystal's structure and ground state.", "r²SCAN can make the volume of a compound of divalent Eu 5% too small."], "caution": "Some of these results are doubtful; see the notes after them.", "values": {"curie_temperature_K": 0.64, "mean_field_temperature_K": 1.3, "curie_weiss_temperature_K": 1.3, "model_keeps_the_order": true, "magnon_bandwidth_meV": 0.13, "mean_spins_with_what_they_induce_μB": {"Eu": 7.0}, "chief_couplings": [{"pair": "Eu–Eu", "distance_Å": 4.4, "neighbours": 6, "J_meV": 0.05}]}, "structure": {"cell": {"a": 4.402, "c": 64.32}, "sites": [["Pb", "3a", 0, 0, 0], ["Pb", "6c", 0, 0, 0.0854], ["Eu", "3b", 0, 0, 0.5], ["Cl", "6c", 0, 0, 0.1872], ["Cl", "6c", 0, 0, 0.27], ["Cl", "6c", 0, 0, 0.3557], ["Cl", "6c", 0, 0, 0.4413]], "relaxed_in": "r²SCAN+rVV10", "starting_structure": "a calculated one, made by putting other elements into a structure from the Materials Project or the Crystallography Open Database and relaxing it with the learned potential PET-OMat"}, "ground_state": {"method": "r²SCAN+rVV10", "program": "dft", "energy_above_hull_meV_per_atom": 103, "magnetic_order": "ferromagnetic", "kind_of_order_is_decided_in_this_method": false}, "notes_on_the_results": {"notes": ["Europium's couplings are weak, so they can be sensitive to the PAW data, to the U, and to the orbitals on which that acts, which here are orthogonalised pseudo-atomic ones.", "In this calculation it is an insulator.", "All of one atom's couplings add up to: Eu +0.32 meV. The model fades them out between 7 and 14 Å, and each sum is of the faded ones, though the chief couplings are given whole.", "In the model this order is stable against every small turn, so no spiral, canting or other order lies lower.", "In one direction its order has next to no stiffness, since its layers or chains are hardly coupled or since couplings cancel, and a lone layer or chain of such spins never quite orders. So the Monte Carlo's figure is only an estimate: the temperature at which the order spreads across the finite sample that was simulated, or across one of its layers. Whether and where the real crystal orders would depend on its anisotropy and on quantum fluctuations, which are left out.", "The magnons are from linear spin-wave theory without anisotropy, and some spins twist almost freely, at least in one direction, so no stiffness is given for the long waves.", "The response is on a k-mesh of 64 points, with a smearing of 0.05 eV.", "The remaining notes are on the crystal's structure and ground state.", "The crystal's relaxation moved far from the starting structure.", "The magnetic order is undecided, since the lowest states are too close to rank with confidence.", "r²SCAN puts europium's filled 4f states too high, which often closes a gap, and then makes its magnetic order unreliable. In that functional the crystal's electrons nearly fill whole bands, so the real one may well be a semiconductor.", "r²SCAN+rVV10 can choose the wrong magnetic order in a metal."]}, "run_times": {"this_property": ["r²SCAN+U single point (12 atoms, 49 k-points, spin-polarised, light settings): 12 s on 4 vCPUs (Intel Xeon).", "r²SCAN+U single point with exchange couplings (12 atoms, 64 k-points, spin-polarised): 8.4 min on 4 vCPUs (Intel Xeon).", "UppASD, classical Heisenberg Monte Carlo temperature scan with the model's ground state and spin waves (1 spin and 18 couplings per cell, supercells of some thousands of spins): 2.3 min on 2 vCPUs (Intel Xeon).", "Together these used 39 vCPU-minutes."]}}